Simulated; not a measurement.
{"formula": "AgGaTeS", "space_group": "I2_12_12_1", "property": "point defect", "of": {"defect": "Te vacancy"}, "method": {"name": "HSE06 supercell at one k-point, with the atoms held where r²SCAN+rVV10 left them after a search in PBEsol, and corrected for its size", "program": "VASP 6.6.1, with our DFT code for the band gap and the permittivities, and pydefect 0.10.1 for the correction", "known_error": "Seven anion vacancies' levels were 0.5 eV from measured ones on average."}, "notes": ["Charges from +2 to −2 were calculated, in a supercell of 48 atoms whose images lie 11.3 Å apart. There, at one mean-value k-point, away from Γ, VASP relaxed 14 defect structures with PBEsol, and then, with r²SCAN+rVV10, the best at each charge that the defect held. A relaxation stops, often at its first step in the second functional, once it is predicted to gain under 4 meV more in the first or 8 meV in the second, and that gain is counted. One that runs out of steps may have up to 50 meV left. The size correction (after Kumagai and Oba) uses a static permittivity taken as 10.8 to 11.0 by axis. In our DFT code's perturbation theory with r²SCAN a polar vibration is too near zero in frequency to fix the permittivity, and that vibration is taken as real and very soft.", "Only the nearest neighbours are listed, so longer bonds may be left out.", "The remaining notes are on the crystal's structure and ground state.", "r²SCAN+rVV10 puts Cu's and Ag's filled d levels too high, so such a compound's gap is typically 0.6 to 1.1 eV too narrow, and can close."], "caution": "Some of these results are doubtful; see the notes after them.", "values": {"host_band_gap_eV": 1.59, "stable_charges": [2, 0, -2], "further_charges_may_be_stable": true, "transition_levels": [{"charges": "+2/0", "above_valence_band_eV": 0.46, "below_conduction_band_eV": 1.12}, {"charges": "0/-2", "above_valence_band_eV": 1.11, "below_conduction_band_eV": 0.48}]}, "structure": {"cell": {"a": 5.803, "b": 6.272, "c": 11.094}, "sites": [["Ag", "4c", 0, 0.25, 0.0898], ["Ga", "4c", 0, 0.25, 0.6168], ["Te", "4a", 0.2521, 0, 0.25], ["S", "4b", 0.25, 0.5513, 0]], "relaxed_in": "r²SCAN+rVV10", "starting_structure": "a calculated one from the Open Quantum Materials Database"}, "ground_state": {"method": "r²SCAN+rVV10", "program": "our DFT code", "energy_above_hull_meV_per_atom": 34, "magnetic_order": "none"}, "notes_on_the_results": {"notes": ["VASP then ran HSE06 on five of the defect's structures and on the perfect cell, with the atoms held. Those are the states that were stable in r²SCAN or might become so, and the hybrid hasn't tested any other charge. The valence-band top is the perfect cell's highest level, moved by r²SCAN's step from its k-point to the true top, and the gap of 1.6 eV is HSE06's by our DFT code. These values leave out spin–orbit coupling, which narrows the ground state's gap by 0.03 eV.", "As the Fermi level rises through the gap, the defect's charge goes from +2 to 0, then −2. (+2/0) lies 0.46 eV above the valence-band top and 1.12 eV below the conduction-band bottom. It takes more than one electron at once (negative U), and there the charge +1 lies 0.60 eV higher. (0/−2) lies 1.11 eV above the valence-band top and 0.48 eV below the conduction-band bottom. It takes more than one electron at once, but there the charge −1 lies 0.03 eV higher, so near that a negative U isn't shown.", "Counting from the valence-band top, the study from r²SCAN+rVV10's energies, in the same gap, has (+2/0) at 0.31 eV; (0/−2) at 1.04 eV.", "At a charge of +2, its 2 nearest Ga (at first 2.59 Å away) move by 0.6 to 0.8 Å outwards, and its 2 nearest Ag (at first 2.79 Å away) move by 0.3 to 0.6 Å outwards. At a charge of 0, one Ag atom nearby moves 1.8 Å towards the site, and then has 2 Ga at 2.66 Å, 1 S at 2.81 Å and 1 Ag at 3.09 Å. At a charge of −2, one Ag atom nearby moves 1.6 Å towards the site, and then has 2 Ga at 2.62 to 2.73 Å, 2 Ag at 2.76 to 2.79 Å, 1 S at 3.04 Å and 1 Te at 3.11 Å, while 2 other Ag atoms move 1.0 to 1.1 Å towards the site.", "At a charge of 0 at least one starting structure didn't settle, or rearranged the whole cell, and is left out."]}, "run_times": {"this_property": ["Our DFT code, r²SCAN single point, 2 runs (8 atoms): 11 s (48 k-points) and 23 s (200 k-points) on 4 vCPUs (AMD EPYC).", "Our DFT code, r²SCAN single point with band energies, 3 runs (8 atoms, 48 k-points): from 9 s (bands at 15 k-points) to 18 s (bands at 76 k-points) on 4 vCPUs (AMD EPYC), summing to 36 s.", "Our DFT code, HSE06 single point with band energies (8 atoms, 75 k-points, bands at 3 k-points): 81 s on 16 vCPUs (AMD EPYC).", "Our DFT code, r²SCAN single point with band energies (8 atoms, 5×5×5 k-mesh, bands at 4 k-points): 15 s on 4 vCPUs (AMD EPYC).", "Our DFT code, r²SCAN DFPT Γ-point phonons, permittivity and Born charges with their ground state (8 atoms, 128 k-points, 432-point k-mesh for the density and further k-points of its own for the field's response): 83 s on 16 vCPUs (AMD EPYC).", "Our DFT code, r²SCAN DFPT Γ-point phonons with their ground state (8 atoms, 432 k-points): 75 s on 16 vCPUs (AMD EPYC).", "pydefect, finite-size charge corrections, 22 runs: 2 to 3 s each on 4 vCPUs, summing to 49 s.", "Its runs, timed or not, include those on the perfect crystal, and the semilocal search for the defect's structures."]}}